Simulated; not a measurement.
{"formula": "RbH3As4O12", "space_group": "P1", "property": "spin–orbit splittings at the band edges", "method": {"name": "r²SCAN with spin–orbit coupling", "program": "dft", "known_error": "In our tests on 11 semiconductors with no atom heavier than tellurium, r²SCAN's split-off energies were typically 5% under the measured ones (in Carrier and Wei, arXiv:cond-mat/0403409), while its gaps are usually too narrow, and its spin splittings have had only one test against measurement (Sakano et al., arXiv:1205.3005)."}, "notes": ["The bands, and so the gap, were made self-consistent with spin–orbit coupling, with no atom moved.", "Coordinates of k are in the reciprocal axes of the conventional cell.", "The remaining notes are on the crystal's structure and ground state.", "The gap in r²SCAN is typically 20 to 30% too narrow, by our tests."], "values": {"r²SCAN_gap_without_the_coupling_eV": 3.87, "r²SCAN_gap_with_the_coupling_eV": 3.87, "valence_top_at": "near k = (0.08, −0.58, 0.21)", "conduction_bottom_at": "Γ", "valence_spin_splitting_meV": 0, "conduction_spin_splitting_meV": 0, "conduction_spin_splitting_coefficient_α_eV_Å": "under 0.05"}, "structure": {"cell": {"a": 5.185, "b": 7.068, "c": 7.826, "alpha": 116.52, "beta": 94.66, "gamma": 95.34}, "sites": [["Rb", "1a", 0.0024, 0.0014, -0.0014], ["H", "1a", 0.4884, 0.0451, 0.7038], ["H", "1a", 0.506, 0.9439, 0.2956], ["H", "1a", 0.9766, 0.5196, 0.0199], ["As", "1a", 0.1476, 0.3575, 0.6896], ["As", "1a", 0.3971, 0.6832, 0.5677], ["As", "1a", 0.5955, 0.305, 0.4367], ["As", "1a", 0.8425, 0.6319, 0.3197], ["O", "1a", 0.0921, 0.3468, 0.8891], ["O", "1a", 0.1082, 0.7732, 0.4886], ["O", "1a", 0.2191, 0.6193, 0.7361], ["O", "1a", 0.3113, 0.4109, 0.3783], ["O", "1a", 0.4136, 0.2327, 0.6071], ["O", "1a", 0.498, 0.0473, 0.2448], ["O", "1a", 0.4942, 0.9428, 0.7562], ["O", "1a", 0.581, 0.7602, 0.3955], ["O", "1a", 0.6863, 0.5807, 0.622], ["O", "1a", 0.7751, 0.3697, 0.2637], ["O", "1a", 0.8882, 0.2178, 0.51], ["O", "1a", 0.8906, 0.649, 0.1163]], "relaxed_in": "r²SCAN", "starting_structure": "a calculated one from the Materials Project"}, "ground_state": {"method": "r²SCAN", "program": "dft", "energy_above_hull_meV_per_atom": 0, "magnetic_order": "none"}, "notes_on_the_results": {"notes": ["Without the coupling, neither edge is a threefold level that lies clear of the other bands, so no split-off energy is given.", "Spins at the valence edge: the band's two branches lie within 1 meV of each other. The edge is a valley away from the k-points at which time reversal makes them meet, so it has no linear coefficient.", "Spins at the conduction edge: the band's two branches lie within 1 meV of each other. Near Γ they have no splitting that is linear in k, or one with a coefficient under 0.05 eV Å."]}, "run_times": {"this_property": ["r²SCAN+SOC single point with band energies (20 atoms, 45 k-points, with a search for the band edges over many further k-points): 60 s on 16 vCPUs (AMD EPYC)."]}}